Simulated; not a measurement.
{"material": "amorphous Al₂O₃", "defect": "Zr in place of Al", "method": "These results are calculated by density functional theory, in the hybrid HSE06 unless a key names another functional. The film is modelled by 6 periodic cells, with no surface, which were chosen from 8 for a low energy and a wide gap. First the learned potential PET-MAD-S 1.6 quenched them from the melt at about 60 K/ps, with springs to keep hot anions from pairing. r²SCAN then aged each by keeping whichever of over 100 local disturbances lowered it, and r²SCAN+rVV10 relaxed it to zero stress. Plain r²SCAN then relaxed its atoms once more. Each site is a random Al atom of a cell. The film only relaxes about the defect, and isn't melted or annealed with it, so an impurity that was there during growth may be bonded otherwise. Our plane-wave PAW DFT code relaxed each charge at fixed volume and spin, first in r²SCAN (500 eV) from distorted starts and from the neighbouring charges' structures, and then in HSE06 (450 eV) from the best of those, at the k-point (¼, ¼, ¼), with Γ too for the band edges. Spin–orbit coupling and zero-point motion are left out. Charged cells have Kumagai and Oba's correction, and vertical levels that of Gake et al., both in our own code, with the film's dielectric constants from perturbation theory in r²SCAN, at Γ in one to three of its cells.", "known_error": "In our tests, mostly on vacancies, H and main-group guests in oxides and nitrides, a site's thermodynamic level in HSE06 moved by 0.05 eV in VASP at the same structures (root mean square), by 0.2 in a cell four times as large, and by 0.2 with 60% more starts, which moved a mean of six sites by 0.1. Most hardly moved, and a few by 1 eV or more. Those starts moved HSE06's vertical levels by 0.4 eV, and formation energies in both HSE06 and r²SCAN by 0.2, apart from two sites in Si₃N₄. Where we compared them, HSE06's gaps of such cells lay from about 1.5 eV under measured ones (SiO₂ and AlN) to about 1 over (Nb₂O₅), so whether a level near an edge is in a real film's gap isn't settled.", "check_against_measurements": "In HSE06, eleven vertical levels in amorphous oxides were 0.9 eV from measured absorption, photoemission and detrapping energies (root mean square), which misses our bar of 0.6, though an absorption also has the attraction that these leave out. The error in a change was 1.2 eV, against 2.1 for predicting none. HSE06's thermodynamic levels in two silicate glasses failed against redox potentials in melts: under 80% of pairs were in order, and changes were worse than predicting none. A melt compensates each charge and these cells don't, and the errors follow the defect's charge, by about 1 eV for each unit.", "definitions": "A level is the Fermi level at which two relaxed charges are equal in energy, whatever barrier lies between them. A vertical level keeps the atoms of its first charge, and has no attraction between electron and hole. Each method's edges are its own highest filled and lowest empty levels of the same cell with nothing added. They can be tail states, and they and the film's own traps can lie on the miscoordinated atoms that a fast quench leaves. U is the level at which a charge gains an electron less that at which it loses one. It is given only at sites where every carrier is on or beside the defect, and the spin on the Zr changes in both steps with no bond between anions made or broken, so its mean needn't be the difference of the mean levels. A carrier counts as spread if under about half of it lies in a sphere of 15 atoms' volume. So small a cell can't hold a shallow, hydrogen-like state. A state with no unpaired electron is spin-restricted. Each method has its own state of each charge, which is the lowest that it found, except that one with a spread carrier has to be 0.7 eV lower to count, and one with a carrier trapped elsewhere 0.5 eV. Charges that weren't tried can be lower, as the film itself can trap further carriers. A bond is any contact within 0.45 Å of the covalent radii's sum that no third atom bridges at over 80°. Formation energies have the Fermi level at the method's own valence edge, and exchange atoms with ω-Zr and fcc Al. They leave out what the glass itself gained, where undoing the defect shows a gain. If the Zr held all the change, its formal valence would be the charge plus 3. An atom's spin or share is that in its Voronoi cell.", "charges_tried": ["+1", "0", "−1"], "site": "5 of 6", "place_angstrom": [3.32, 0.72, 3.01], "bonds_of_the_Al_that_was_there_in_r2scan": "O at 1.80, O at 1.81, O at 1.85, O at 1.88, O at 1.98 Å", "the_host_cells_atoms_by_number_of_bonds_in_r2scan": {"Al": {"4": 24, "5": 18, "6": 2}, "O": {"2": 4, "3": 58, "4": 4}}, "structure_before_relaxing_made_from_the_r2scan_host": {"lattice_angstrom": [[10.76, 0.053, -0.124], [0.053, 10.451, 0.085], [-0.123, 0.085, 10.452]], "positions_angstrom": {"Al1": [5.57, 2.21, 2.63], "Al2": [6.56, 7.58, 10.44], "Al3": [8.26, 2.24, 7.97], "Al4": [1.29, 0.27, 4.81], "Al5": [3.82, 8.8, 1.04], "Al6": [1.55, 2.89, 6.32], "Al7": [9.18, 9.46, 0.87], "Al8": [4.74, 8.93, 8.48], "Al9": [1.46, 7.59, 5.53], "Al10": [5.71, 5.03, 8.74], "Al11": [4.79, 2.95, 6.31], "Al12": [0.52, 2.79, 3.82], "Al13": [7.01, 4.79, 1.19], "Al14": [9.42, 7.19, 7.05], "Al15": [5.37, 8.27, 4.06], "Al16": [2.75, 3.85, 2.06], "Al17": [10.48, 10.25, 8.64], "Al18": [10.44, 5.08, 5.86], "Al19": [2.83, 6.94, 2.74], "Al20": [4.54, 10.47, 5.92], "Al21": [7.46, 10.22, 8.78], "Al22": [10.41, 4.63, 1.31], "Al23": [8.62, 9.51, 6.16], "Al24": [3.4, 6.16, 10.21], "Al25": [3.14, 4.82, 4.74], "Al26": [3.12, 3.59, 9.37], "Al27": [5.78, 2.25, 10.0], "Al28": [2.93, 1.21, 8.31], "Al29": [8.92, 5.18, 9.27], "Al30": [6.13, 7.31, 6.44], "Al31": [8.54, 0.95, 3.16], "Al32": [6.01, 5.14, 3.85], "Al33": [3.06, 6.56, 7.48], "Al34": [6.32, 10.14, 1.97], "Al35": [1.05, 0.19, 1.58], "Al36": [1.97, 8.87, 8.66], "Al37": [7.49, 4.44, 6.65], "Al38": [0.41, 7.01, 9.93], "Al39": [7.26, 1.35, 5.45], "Al40": [8.61, 3.69, 3.66], "Al41": [7.81, 7.52, 2.64], "Al42": [0.09, 2.44, 9.64], "Al43": [0.0, 8.19, 3.4], "O44": [5.49, 1.46, 5.67], "O45": [1.37, 1.04, 3.14], "O46": [6.76, 8.82, 3.2], "O47": [6.01, 1.39, 1.1], "O48": [0.59, 1.65, 5.54], "O49": [2.71, 6.13, 5.79], "O50": [1.42, 7.17, 3.69], "O51": [3.29, 5.27, 3.04], "O52": [8.05, 2.66, 6.27], "O53": [7.42, 4.56, 4.71], "O54": [8.45, 0.11, 4.7], "O55": [7.04, 1.45, 9.08], "O56": [8.14, 3.91, 8.41], "O57": [0.55, 8.76, 9.71], "O58": [2.18, 8.19, 7.05], "O59": [5.66, 6.67, 4.78], "O60": [8.12, 8.06, 0.96], "O61": [2.06, 6.72, 9.09], "O62": [5.58, 8.93, 0.88], "O63": [3.78, 5.03, 8.49], "O64": [10.69, 9.37, 1.88], "O65": [9.83, 6.63, 8.74], "O66": [9.94, 9.14, 7.24], "O67": [5.09, 0.41, 3.1], "O68": [5.96, 3.98, 10.24], "O69": [1.73, 2.61, 9.02], "O70": [7.2, 2.04, 3.66], "O71": [0.63, 9.15, 4.82], "O72": [3.06, 0.19, 4.79], "O73": [4.6, 7.49, 7.51], "O74": [3.69, 2.42, 2.53], "O75": [8.96, 9.92, 9.63], "O76": [0.31, 1.04, 0.32], "O77": [3.44, 9.02, 9.66], "O78": [9.87, 1.58, 8.32], "O79": [6.56, 5.89, 7.41], "O80": [1.49, 0.12, 8.21], "O81": [6.68, 6.2, 2.35], "O82": [2.82, 10.17, 1.64], "O83": [3.09, 4.43, 0.42], "O84": [3.17, 2.38, 6.88], "O85": [5.46, 9.03, 5.64], "O86": [3.96, 8.22, 3.06], "O87": [7.87, 7.94, 6.38], "O88": [8.11, 0.08, 1.75], "O89": [8.69, 4.37, 1.95], "O90": [10.12, 4.03, 10.1], "O91": [0.2, 6.18, 1.0], "O92": [7.58, 5.92, 10.23], "O93": [5.14, 6.53, 10.01], "O94": [4.21, 10.43, 7.67], "O95": [2.98, 7.2, 1.03], "O96": [8.94, 5.47, 6.64], "O97": [10.19, 4.22, 4.36], "O98": [4.72, 4.14, 5.0], "O99": [0.75, 4.2, 7.04], "O100": [7.59, 0.22, 7.0], "O101": [0.03, 6.78, 6.06], "O102": [9.26, 7.51, 3.5], "O103": [5.93, 3.94, 2.46], "O104": [5.82, 3.59, 7.51], "O105": [4.11, 2.1, 9.4], "O106": [0.99, 3.67, 2.22], "O107": [6.44, 8.82, 8.99], "O108": [2.01, 3.51, 4.68], "O109": [9.7, 2.19, 3.15], "Zr110": [3.32, 0.72, 3.01]}}, "gap_in_hse06_ev": 5.31, "gap_in_r2scan_ev": 4.22, "levels": [{"charges": "+1/0", "above_valence_edge_in_hse06_ev": 4.3, "below_conduction_edge_in_hse06_ev": 1.01, "above_valence_edge_in_r2scan_ev": 3.42}, {"charges": "0/−1", "above_valence_edge_in_hse06_ev": 4.69, "below_conduction_edge_in_hse06_ev": 0.63, "above_valence_edge_in_r2scan_ev": 3.82}], "vertical_levels": [{"from_charge": "+1", "to_charge": "0", "above_valence_edge_in_hse06_ev": 5.57, "below_conduction_edge_in_hse06_ev": -0.26, "notes_on_hse06": ["Here it lies within the conduction band."]}, {"from_charge": "0", "to_charge": "+1", "above_valence_edge_in_hse06_ev": 2.82, "below_conduction_edge_in_hse06_ev": 2.49}, {"from_charge": "−1", "to_charge": "0", "above_valence_edge_in_hse06_ev": 2.85, "below_conduction_edge_in_hse06_ev": 2.47}], "u_by_charge_in_hse06_ev": {"0": 0.39}, "states_in_hse06": [{"charge": "+1", "unpaired_electrons": 0, "lowest_of_the_charges_tried_at_fermi_levels": "below 4.30 eV", "formation_energy_in_r2scan_ev": -1.85, "correction_included_in_hse06_ev": 0.42, "bonds_of_the_added_Zr": "O at 1.94, O at 2.03, O at 2.05, O at 2.06, O at 2.16, O at 2.52 Å", "unpaired_electrons_tried_in_either_method": [0], "starts": {"HSE06": 2, "r²SCAN": 8}, "largest_force_ev_per_angstrom": 0.012, "relaxed_positions_of_atoms_that_moved_over_0.15_angstrom": {"Al1": [5.7, 2.34, 2.58], "Al5": [3.83, 8.78, 0.86], "Al7": [9.23, 9.57, 0.78], "Al10": [6.14, 4.97, 8.92], "Al11": [4.77, 2.92, 6.61], "Al19": [2.97, 6.99, 2.81], "Al27": [5.69, 2.32, 9.88], "Al29": [9.02, 5.19, 9.01], "Al32": [5.94, 4.99, 4.18], "Al34": [6.43, 10.19, 1.87], "Al37": [7.67, 4.47, 6.59], "Al41": [7.87, 7.57, 2.45], "O52": [7.87, 2.68, 6.34], "O53": [7.55, 4.66, 4.76], "O56": [7.96, 3.88, 8.44], "O60": [8.2, 8.17, 0.81], "O61": [2.02, 6.86, 9.17], "O63": [3.46, 5.05, 8.47], "O67": [5.39, 0.49, 3.19], "O68": [6.05, 3.96, 10.46], "O70": [7.27, 2.17, 3.68], "O72": [3.02, 0.12, 4.98], "O76": [0.16, 1.08, 0.37], "O79": [6.47, 5.64, 7.22], "O81": [6.69, 6.46, 1.77], "O82": [2.72, 10.09, 1.44], "O86": [3.93, 8.47, 3.18], "O92": [7.57, 5.88, 9.91], "O93": [5.15, 6.47, 9.86], "O95": [3.2, 7.14, 1.1], "O96": [9.1, 5.41, 6.95], "O98": [4.73, 4.14, 5.28], "O103": [6.01, 4.11, 2.63], "O104": [5.51, 3.37, 8.09], "O105": [3.94, 2.01, 9.6], "Zr110": [3.45, 0.5, 3.02]}}, {"charge": "0", "unpaired_electrons": 1, "carriers": "on or beside the defect", "lowest_of_the_charges_tried_at_fermi_levels": "above 4.30 eV and below 4.69 eV", "formation_energy_in_r2scan_ev": 1.57, "bonds_of_the_added_Zr": "O at 2.03, O at 2.09, O at 2.11, O at 2.14, O at 2.24, O at 2.56 Å", "atoms_with_most_spin": [{"atom": "Zr110", "spin": 0.57}], "unpaired_electrons_tried_in_either_method": [1], "starts": {"HSE06": 1, "r²SCAN": 11}, "largest_force_ev_per_angstrom": 0.035, "relaxed_positions_of_atoms_that_moved_over_0.15_angstrom": {"Al1": [5.71, 2.34, 2.59], "Al7": [9.18, 9.58, 0.79], "Al10": [6.15, 4.98, 8.94], "Al11": [4.77, 2.93, 6.62], "Al27": [5.68, 2.31, 9.9], "Al29": [9.02, 5.19, 9.02], "Al32": [5.96, 4.99, 4.19], "Al37": [7.68, 4.47, 6.6], "Al41": [7.86, 7.58, 2.47], "O52": [7.87, 2.68, 6.33], "O53": [7.58, 4.67, 4.77], "O56": [7.98, 3.87, 8.44], "O60": [8.21, 8.14, 0.82], "O61": [2.02, 6.87, 9.19], "O63": [3.43, 5.05, 8.45], "O67": [5.5, 0.58, 3.3], "O68": [6.07, 3.94, 10.48], "O70": [7.33, 2.22, 3.69], "O72": [3.05, 0.05, 4.95], "O74": [3.83, 2.52, 2.51], "O76": [0.09, 1.06, 0.37], "O79": [6.49, 5.65, 7.24], "O81": [6.69, 6.45, 1.79], "O82": [2.58, 10.01, 1.37], "O86": [3.93, 8.42, 3.23], "O92": [7.58, 5.87, 9.94], "O93": [5.16, 6.44, 9.86], "O95": [3.23, 7.16, 1.09], "O96": [9.12, 5.41, 6.94], "O98": [4.74, 4.15, 5.28], "O103": [6.04, 4.11, 2.65], "O104": [5.5, 3.4, 8.11], "O105": [3.93, 2.02, 9.59], "Zr110": [3.51, 0.49, 2.9]}}, {"charge": "−1", "unpaired_electrons": 0, "carriers": "on or beside the defect", "lowest_of_the_charges_tried_at_fermi_levels": "above 4.69 eV", "formation_energy_in_r2scan_ev": 5.38, "correction_included_in_hse06_ev": -0.01, "bonds_of_the_added_Zr": "O at 2.01, O at 2.11, O at 2.11, O at 2.18, O at 2.25, O at 2.57 Å", "other_minima": [{"uncorrected_energy_over_this_in_hse06_ev": 0.69, "unpaired_electrons": 2}], "unpaired_electrons_tried_in_either_method": [0, 2], "starts": {"HSE06": 2, "r²SCAN": 14}, "largest_force_ev_per_angstrom": 0.032, "relaxed_positions_of_atoms_that_moved_over_0.15_angstrom": {"Al2": [6.64, 7.54, 10.32], "Al5": [3.94, 9.03, 0.88], "Al34": [6.1, 10.1, 1.91], "Al35": [0.82, 0.19, 1.57], "O46": [6.55, 8.75, 3.1], "O62": [5.76, 8.86, 0.58], "O64": [10.5, 9.38, 1.92], "O67": [5.4, 0.61, 3.36], "O70": [7.31, 2.18, 3.68], "O72": [3.06, 0.14, 4.97], "O76": [0.11, 1.1, 0.35], "O82": [2.43, 9.95, 1.36], "O86": [3.69, 8.36, 3.61], "O88": [7.96, 0.04, 1.75], "O95": [3.3, 7.31, 1.17], "O96": [8.99, 5.41, 6.79], "O102": [9.13, 7.61, 3.56], "O107": [6.52, 8.69, 8.74], "Zr110": [3.47, 0.38, 2.84]}}]}